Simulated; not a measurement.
{"formula": "K2Sc2TiS6", "space_group": "C2/m", "property": "relaxed structure and formation energy", "method": {"name": "r²SCAN", "program": "dft", "known_error": "On compounds other than oxides and halides in our tests, it missed measured formation enthalpies by 0.06 eV per atom and volumes by 1.6% on average. Its competing phases and elements may have used any of our builds. Put on one zero, their energies agreed within 0.13 meV per atom in nine of ten, but about one magnetic run in fifty ended in another state."}, "notes": ["A learned potential took the relaxation's first steps, and DFT finished it. No distortion of lower symmetry was looked for, except any that an order of spins or orbitals brings, so the crystal may be unstable against one.", "The hull is built from a list of measured and predicted phases of these elements, in the same method. Most of those were relaxed by a learned potential and then loosely by DFT, which in a few left the potential's cell as it was.", "In our tests the cohesive energies of 22 transition metals missed by 0.4 eV per atom on average, and a compound carries its elements' errors in proportion.", "A label such as S1 counts that element's sites, in the structure's order.", "The formation energy is relative to bcc K, hcp Sc (ferromagnetic in r²SCAN, unlike the real metal; the moments lower that metal by about 40 meV per Sc atom), ω-Ti (lower in r²SCAN than its usual form) and orthorhombic S₈.", "Our list of phases has no other structure of this formula, so none was compared.", "The gap in r²SCAN is typically 20 to 30% too narrow, by our tests."], "values": {"formation_energy_eV_per_atom": -1.897, "energy_above_hull_meV_per_atom": 0, "cohesive_energy_eV_per_atom": 4.82, "band_gap_eV": 1.29, "gap_is_direct": false, "least_direct_gap_eV": 1.46, "density_g_per_cm3": 2.58, "volume_Å3_per_atom": 23.86, "magnetic_order": "none", "dimensions_of_bonding": 3, "is_polar": false, "nearest_neighbours_Å": {"Ti–S": 2.46, "Sc–S": 2.58, "K–S": 3.14}, "neighbours": {"K": "6 S (2 at 3.14, 2 at 3.15 and 2 at 3.18 Å)", "Sc": "6 S at 2.58 Å [ScS₆ octahedron, angles 84 to 94°]", "Ti": "6 S at 2.46 Å [TiS₆ octahedron]", "S1": "1 Ti at 2.46 Å, 2 Sc at 2.58 Å and 2 K at 3.14 Å", "S2": "1 Ti at 2.46 Å, 2 Sc at 2.58 Å and 2 K at 3.15 and 3.18 Å"}, "shortest_distances_of_other_pairs_Å": {"K–K": 3.65, "Sc–Ti": 3.67, "Sc–Sc": 3.68}, "lowest_mixture_of_other_formulas": [{"formula": "KScS2", "space_group": "R-3m", "share_of_atoms": 0.503, "formation_energy_eV_per_atom": -2.033}, {"formula": "KTi3S6", "space_group": "R-3", "share_of_atoms": 0.28, "formation_energy_eV_per_atom": -1.623, "structure_is_by_analogy": true}, {"formula": "KSc3S5", "space_group": "Pnma", "share_of_atoms": 0.168, "formation_energy_eV_per_atom": -2.144, "structure_is_by_analogy": true}, {"formula": "K4Ti3S14", "space_group": "C2/c", "share_of_atoms": 0.049, "formation_energy_eV_per_atom": -1.162, "structure_is_from": "the Materials Project"}], "energy_above_that_mixture_meV_per_atom": -2}, "structure": {"cell": {"a": 6.396, "b": 11.022, "c": 7.764, "beta": 106.42}, "sites": [["K", "4g", 0, 0.1699, 0], ["Sc", "4h", 0, 0.333, 0.5], ["Ti", "2c", 0, 0, 0.5], ["S", "4i", 0.2547, 0, 0.3138], ["S", "8j", 0.2243, 0.1591, 0.6874]], "relaxed_in": "r²SCAN", "before_relaxation": {"source": "a calculated one from the Alexandria database", "space_group": "C2/m", "cell": {"a": 6.408, "b": 11.039, "c": 7.816, "beta": 106.33}, "sites": [["K", "4g", 0, 0.1697, 0], ["Sc", "4h", 0, 0.3329, 0.5], ["Ti", "2c", 0, 0, 0.5], ["S", "4i", 0.255, 0, 0.3142], ["S", "8j", 0.2245, 0.159, 0.6871]]}}, "notes_on_the_results": {"notes": ["Through its 6 S, Sc shares edges with 3 Sc and 3 Ti. Through its 6 S, Ti shares edges with 6 Sc. That count leaves out K.", "The relaxed crystal is itself among the listed phases, one from Alexandria.", "No moments survive from a start with parallel spins.", "The band gap is indirect, from Γ to the zone-boundary point k = (0, 1, 0). The least direct gap lies at Γ. Here k is in the reciprocal axes of the conventional cell."]}, "run_times": {"relaxation_and_ground_state": ["The learned potential PET-MAD, first guess at the structure, which DFT may not use (11 atoms): 10 s on 4 vCPUs (Intel Xeon).", "r²SCAN single point, 2 runs (11 atoms): 9 s (180 k-points) and 17 s (36 k-points, spin-polarised) on 4 vCPUs.", "r²SCAN relaxation (11 atoms, 36 k-points, 4 steps): 28 s on 4 vCPUs (Intel Xeon).", "r²SCAN single point with band energies (11 atoms, 36 k-points, bands at 83 k-points): 9 s on 16 vCPUs (AMD EPYC).", "r²SCAN single point with band energies (11 atoms, 36 k-points, bands at 28 k-points): 11 s on 4 vCPUs (Intel Xeon).", "Together these used 7.4 vCPU-minutes."]}}